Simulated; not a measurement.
{"formula": "Eu3MnAlS7", "space_group": "P6_3", "property": "Mössbauer parameters", "of": {"nucleus": "151Eu"}, "method": {"name": "r²SCAN", "program": "dft", "known_error": "In our tests its isomer shifts missed 26 measured ones by 1.3 mm/s on average, of a range of 14."}, "notes": ["The parameters are for atoms at rest. Velocities are for the γ ray of 21.54 keV. The coupling is eQVzz, for the ground level's tabulated quadrupole moment Q of +903 mb (Stone, IAEA, INDC(NDS)-0833, 2021).", "The isomer shift is against EuF₃, from the density at the nucleus by a straight line that is fitted to the measured shifts of 26 sites. It spreads the shifts of Eu(II) about half as widely again as they are measured. For Eu(III) it has held only in oxides and a fluoride. Beside Cl and Br, r²SCAN left that ion partly divalent, and its shift 4 mm/s too low. We haven't compared this nucleus's calculated couplings with measured ones.", "Spin–orbit coupling is left out, which can move the gradients at and beside Eu. In our tests it moved some heavy elements' by next to nothing, and Bi's in Bi₂Se₃ by over half.", "The gradients are those of the magnetic state, whose order, uneven filling of the orbitals or slight distortion can give a site a gradient or an asymmetry that the structure's symmetry forbids.", "In a metal, Eu that is really trivalent or of intermediate valence can come out too nearly divalent, with a shift that is several mm/s too low.", "The remaining notes are on the crystal's structure and ground state.", "r²SCAN can make the volume of a compound of divalent Eu 5% too small.", "r²SCAN can give a metal moments that are too large, or that the real one lacks, and can choose the wrong order."], "caution": "The crystal's structure or ground state is in some doubt; see the notes after the results.", "values": {"sites": {"Eu": {"isomer_shift_mm_per_s": -6.3, "quadrupole_coupling_mm_per_s": null}}}, "structure": {"cell": {"a": 10.039, "c": 6.198}, "sites": [["Eu", "6c", 0.1429, 0.3875, 0], ["Mn", "2a", 0, 0, 0.3183], ["Al", "2b", "1/3", "2/3", 0.4224], ["S", "2b", "1/3", "2/3", 0.7796], ["S", "6c", 0.0835, 0.2151, 0.5775], ["S", "6c", 0.1, 0.5848, 0.2789]], "relaxed_in": "r²SCAN", "starting_structure": "a guess, made by putting other elements into another crystal's structure, and relaxing or resizing it with learned potentials"}, "ground_state": {"method": "r²SCAN", "program": "dft", "energy_above_hull_meV_per_atom": 12, "magnetic_order": "ferromagnetic"}, "notes_on_the_results": {"notes": ["At Eu the calculation gives a quadrupole coupling eQVzz of +10.58 mm/s, from Vzz = +8.42 at 43° to its shortest bond (to S) and η = 0.75, with Vzz in 10²¹ V/m².", "No quadrupole coupling is given as a value, since the f shell isn't half full, and this calculation can't be relied on for which of its orbitals are filled.", "No hyperfine field is given, since in our tests at Eu and Gd its contact part was 3 to 8 times the whole measured field.", "The remaining notes are on the crystal's structure and ground state.", "The Mn ions lie on a symmetry axis and, by a rough count from the net moment, may have their d level partly filled. Uniform strains that split it led to no clearly lower state, but no run started from a Jahn–Teller distortion that alternates from ion to ion. So r²SCAN could have missed a gap that needs such a distortion, or an order of the orbitals or charges.", "r²SCAN puts europium's filled 4f states too high, which often closes a gap, and then makes its magnetic order unreliable. In that functional the crystal's electrons nearly fill whole bands, so the real one may well be a semiconductor."]}, "run_times": {"this_property": ["r²SCAN single point with electric field gradients, 2 runs (24 atoms, spin-polarised): 4.9 min (200 k-points) and 6.9 min (539 k-points) on 16 vCPUs (Intel Xeon)."]}}